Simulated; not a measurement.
{"material": "amorphous Hf₈₄La₁₆ oxynitride with 49% N", "family": "amorphous high-κ oxides", "design": {"base": "Hf", "second": "La", "second_percent": 16, "third": null, "third_percent": 0, "fourth": null, "fourth_percent": 0, "nitrogen": 49}, "nominal_atomic_percent": {"Hf": 33.04, "La": 6.29, "N": 29.73, "O": 30.94}, "method": "One cell of this glass, which learned potentials quenched from the melt and DFT then relaxed. One cell's values scatter about the glass's. Springs kept the hot anions from pairing. So fast a quench leaves more disorder than a real glass has, and the composition may really crystallise or unmix. VASP then calculated the cells in r²SCAN+rVV10 at one k-point, without spin. A cell counts as relaxed if no force is over 0.15 eV/Å. A learned potential proposes how the ions follow a strain or a field, and directions in which it slides are pinned. That can leave one cell's modulus a fifth too high. The moduli are Voigt's averages, an upper bound. Neighbours are counted within 1.32 times the cation's usual distance to its three nearest anions, and their means are over the cations. The mean bond length averages each kind of bond's median. The formation energy is from the elements' crystals and molecules, whose runs had their own cutoff and k-meshes, with no correction. The electrons' responses are plain r²SCAN's. The spectrum is of independent electrons on a finer mesh, with the empty bands raised by HSE06's shift. Tauc's line is fitted where α is 30,000 to 200,000 per cm, and no gap is given where it ends well below the cells' lowest transitions. The index is at 633 nm, from ε∞ in a finite field, with that spectrum's dispersion.", "check_against_measurements": {"summary": "Against measurements on dense films and bulk glasses of oxides and oxynitrides, this method's mean error, and its root-mean-square error in a change, were: density 1% low and 5% (45 cases); Young's modulus 18% low and 21% (29 cases); index 1% high and 3% (34 cases); dielectric constant κ 3% low and 37% (76 cases); Tauc gap 13% low and 23% (31 cases, and 1 with no value). Over amorphous materials of all sorts, they were 1% high and 2% for 50 bond lengths, and 1% high and 13% for 53 coordination numbers. No formation energy or thermal conductivity was compared.", "properties": {"density": {"bar": "met", "least_change_taken_as_resolved": "12%"}, "Young's modulus": {"bar": "missed, with an error in a change of 21% (23% among films), against a bar of 11% and 64% for predicting no change", "least_change_taken_as_resolved": "26%"}, "refractive index": {"bar": "missed, with an error in a change of 4.1% among films, against a bar of 3.5% and 19% for predicting no change", "least_change_taken_as_resolved": "7%"}, "dielectric constant κ": {"bar": "missed, with an error in a change of 37% (45% among films), against a bar of 15% and 90% for predicting no change", "least_change_taken_as_resolved": "57%"}, "Tauc gap": {"bar": "missed, with an error in a change of 23%, against a bar of 9% and 39% for predicting no change", "least_change_taken_as_resolved": "26%"}, "mean bond length": {"bar": "missed, with an error in a change of 2.7% among films, against a bar of 2% and 22% for predicting no change", "least_change_taken_as_resolved": "4%"}, "mean coordination number": {"bar": "missed, with an error in a change of 13% (15% among films), against a bar of 10% and 69% for predicting no change", "least_change_taken_as_resolved": "17%"}}}, "atoms_in_the_cell": {"Hf": 34, "La": 6, "N": 30, "O": 32}, "density_g_per_cm3": 9.225, "youngs_modulus_gpa": 137.974, "mean_coordination": 5.8, "mean_bond_length_angstrom": 2.192, "formation_energy_ev_per_atom": -2.731, "static_dielectric_constant": 21.357, "refractive_index": 2.416, "tauc_gap_ev": 3.409, "bulk_modulus_gpa": 117.682, "shear_modulus_gpa": 52.88, "electronic_dielectric_constant": 5.49, "hse06_gap_between_levels_at_gamma_ev": 3.442, "failures": [], "structure_from_the_learned_potential": {"cubic_cell_side_angstrom": 11.215, "positions_angstrom": {"Hf": [[2.003, 4.413, 0.137], [9.161, 8.685, 7.531], [4.845, 9.84, 1.832], [9.742, 10.41, 3.914], [0.354, 8.041, 5.451], [8.933, 7.185, 3.613], [7.157, 3.66, 10.301], [3.254, 5.758, 5.747], [0.897, 9.296, 1.985], [9.106, 2.414, 4.372], [5.912, 8.884, 9.537], [3.175, 8.425, 7.412], [3.002, 2.373, 5.113], [3.961, 3.176, 2.342], [5.881, 7.878, 4.074], [10.854, 9.799, 10.198], [9.188, 4.073, 1.531], [6.366, 4.577, 3.915], [6.355, 6.801, 6.747], [6.491, 3.502, 7.212], [4.191, 2.451, 10.117], [3.148, 7.627, 11.098], [0.371, 6.84, 9.014], [1.526, 3.297, 7.769], [2.788, 10.396, 10.083], [3.929, 0.575, 7.434], [3.511, 9.788, 4.676], [10.259, 3.574, 9.738], [8.323, 9.456, 0.852], [4.062, 5.415, 8.963], [8.471, 6.77, 10.069], [6.148, 6.318, 1.144], [7.243, 1.509, 1.472], [3.1, 6.617, 2.794]], "La": [[0.276, 0.136, 6.757], [8.234, 0.755, 9.045], [6.083, 0.939, 4.556], [0.808, 1.62, 1.511], [0.487, 4.757, 3.817], [9.429, 5.269, 6.775]], "N": [[8.217, 3.501, 8.544], [1.912, 9.413, 6.12], [5.482, 3.965, 9.188], [4.796, 3.171, 4.462], [8.709, 2.555, 0.072], [4.515, 8.093, 5.84], [4.34, 9.435, 10.942], [7.127, 8.077, 11.107], [7.118, 6.422, 2.976], [5.472, 9.862, 3.76], [7.762, 7.044, 8.206], [4.78, 7.794, 1.999], [7.108, 4.982, 5.858], [1.958, 6.82, 4.474], [7.711, 5.272, 0.181], [3.081, 2.637, 0.569], [0.154, 3.668, 0.246], [7.727, 3.273, 2.863], [3.182, 0.946, 9.341], [10.011, 9.511, 5.76], [1.655, 8.787, 9.387], [9.927, 8.166, 9.591], [10.776, 7.366, 7.244], [2.184, 1.561, 6.87], [2.089, 4.109, 5.867], [1.944, 7.655, 1.416], [2.519, 4.815, 2.143], [2.766, 3.836, 9.293], [3.965, 0.382, 5.336], [7.529, 7.763, 5.365]], "O": [[2.029, 6.173, 10.18], [5.387, 1.501, 2.265], [4.849, 5.216, 7.036], [10.151, 5.661, 10.037], [10.43, 9.017, 0.858], [4.503, 6.111, 10.922], [0.057, 11.029, 2.783], [9.847, 5.784, 2.384], [2.536, 6.496, 7.58], [10.293, 6.405, 4.882], [6.143, 1.901, 10.868], [8.472, 9.054, 2.821], [10.206, 0.875, 5.016], [10.243, 3.672, 5.367], [8.303, 0.616, 3.155], [5.577, 1.649, 7.509], [2.234, 2.271, 3.31], [4.69, 6.013, 4.204], [0.133, 4.735, 8.223], [10.039, 10.529, 8.407], [2.893, 10.049, 2.694], [11.109, 2.14, 8.593], [9.156, 10.887, 10.888], [10.426, 2.921, 2.758], [5.366, 4.574, 1.914], [4.225, 9.945, 8.301], [10.946, 8.56, 3.484], [7.646, 2.239, 5.841], [7.275, 9.93, 8.547], [1.243, 10.674, 0.223], [4.914, 7.431, 8.591], [6.737, 10.68, 1.107]]}}, "structure_relaxed_by_dft": {"cubic_cell_side_angstrom": 11.214, "positions_angstrom": {"Hf": [[1.938, 4.453, 0.161], [9.126, 8.595, 7.367], [4.86, 9.785, 1.843], [9.741, 10.341, 3.917], [0.346, 7.924, 5.386], [9.265, 7.077, 3.162], [7.116, 3.751, 10.217], [3.296, 5.726, 5.766], [0.931, 9.285, 1.93], [9.142, 2.367, 4.146], [5.998, 8.822, 9.658], [3.005, 8.42, 7.48], [3.042, 2.306, 5.164], [3.969, 3.232, 2.428], [6.126, 7.899, 4.303], [10.814, 9.754, 10.116], [9.316, 4.032, 1.323], [6.49, 4.494, 4.065], [6.197, 6.964, 7.015], [6.339, 3.621, 7.184], [4.153, 2.51, 10.229], [3.392, 7.549, 0.019], [0.357, 6.73, 8.885], [1.539, 3.21, 7.794], [2.788, 10.38, 10.029], [4.098, 0.57, 7.486], [3.542, 9.725, 4.72], [10.235, 3.525, 9.643], [8.301, 9.672, 0.97], [3.962, 5.427, 9.019], [8.525, 6.888, 10.213], [6.24, 6.263, 1.301], [7.178, 1.621, 1.478], [3.148, 6.628, 2.85]], "La": [[0.259, 0.059, 6.721], [8.258, 0.824, 8.981], [6.138, 0.876, 4.644], [0.892, 1.554, 1.492], [0.624, 4.592, 3.846], [9.367, 5.096, 6.609]], "N": [[8.126, 3.525, 8.396], [1.864, 9.327, 6.0], [5.395, 3.901, 9.097], [4.775, 3.232, 4.58], [8.723, 2.61, 11.056], [4.488, 8.053, 5.916], [4.296, 9.414, 10.967], [7.234, 8.168, 0.103], [7.279, 6.423, 3.128], [5.519, 9.767, 3.78], [7.425, 7.374, 8.6], [4.773, 7.719, 1.862], [6.997, 5.277, 6.006], [1.945, 6.692, 4.492], [7.738, 5.294, 0.182], [3.02, 2.666, 0.682], [0.137, 3.593, 0.181], [7.832, 3.309, 2.66], [3.381, 0.949, 9.391], [10.114, 9.422, 5.715], [1.54, 8.932, 9.158], [10.031, 8.083, 9.48], [10.649, 7.181, 7.107], [2.252, 1.457, 6.946], [2.133, 4.038, 5.926], [1.995, 7.665, 1.431], [2.538, 4.854, 2.161], [2.681, 3.826, 9.38], [4.022, 0.327, 5.374], [7.481, 8.116, 5.862]], "O": [[2.097, 6.234, 10.196], [5.405, 1.586, 2.422], [4.78, 5.282, 7.13], [10.104, 5.586, 9.923], [10.377, 9.028, 0.855], [4.641, 5.934, 10.964], [0.151, 11.009, 2.951], [10.116, 5.788, 1.977], [2.406, 6.456, 7.579], [10.22, 6.272, 4.664], [6.074, 2.121, 11.002], [8.455, 9.028, 2.897], [9.712, 0.742, 5.203], [10.314, 3.512, 5.277], [8.392, 0.589, 2.927], [5.831, 1.585, 7.22], [2.214, 2.324, 3.377], [4.745, 6.05, 4.239], [0.105, 4.642, 8.128], [9.922, 10.449, 8.309], [2.942, 10.002, 2.727], [11.063, 2.05, 8.517], [9.176, 10.924, 10.837], [10.495, 2.876, 2.663], [5.433, 4.583, 2.1], [4.08, 9.944, 8.272], [10.97, 8.481, 3.408], [7.487, 2.848, 5.299], [6.878, 10.297, 8.804], [1.234, 10.621, 0.213], [4.645, 7.48, 8.764], [6.619, 10.775, 1.109]]}}, "run_times": ["melt and quench on the learned potential PET-MAD-S 1.6 (with VASP's single points, to correct its pressure), 6 runs (99 to 104 atoms): 9,704 to 12,654 s each on 4 vCPUs (AMD EPYC).", "r²SCAN+rVV10 relaxation in VASP, 6 runs (99 to 104 atoms): 1,315 to 2,783 s each on 16 vCPUs (AMD EPYC).", "r²SCAN response to a field in VASP, 4 runs (99 to 104 atoms): 1,594 to 4,060 s each on 16 vCPUs (AMD EPYC, Intel Xeon).", "r²SCAN+rVV10 force constants in VASP, 4 runs (99 to 104 atoms): 678 to 1,474 s each on 16 vCPUs (AMD EPYC, Intel Xeon).", "r²SCAN+rVV10 elastic constants in VASP, 6 runs (99 to 104 atoms): 1,087 to 4,432 s each on 16 vCPUs (AMD EPYC, Intel Xeon).", "HSE06 levels in VASP, 4 runs (99 to 104 atoms): 518 to 917 s each on 16 vCPUs (AMD EPYC).", "r²SCAN optical spectrum in VASP, 4 runs (99 to 104 atoms): 1,206 to 1,908 s each on 16 vCPUs (AMD EPYC)."]}